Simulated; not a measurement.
{"formula": "Sr3SnO", "space_group": "Pm-3m", "property": "point defect", "of": {"defect": "Sn vacancy"}, "method": {"name": "HSE06 supercell at one k-point, with the atoms held where r²SCAN+rVV10 left them after a search in PBEsol, and corrected for its size", "program": "VASP 6.6.1, with our DFT code for the band gap and the permittivities, and pydefect 0.10.1 for the correction", "known_error": "Seven anion vacancies' levels were 0.5 eV from measured ones on average; those tests had no host whose gap r²SCAN closes."}, "notes": ["VASP then ran HSE06 on one of the defect's structures and on the perfect cell, with the atoms held. Those are the states that were stable in r²SCAN or might become so, and the hybrid hasn't tested any other charge. The valence-band top is the perfect cell's highest level, moved by r²SCAN's step from its k-point to the true top, and the gap of 0.2 eV is HSE06's by our DFT code.", "A shallow level's depth isn't the hybrid's own, since the model takes its mass and permittivity from the study in r²SCAN.", "The values leave out spin–orbit coupling."], "caution": "Some of these results are doubtful; see the notes after them.", "values": {"host_band_gap_eV": 0.16, "stable_charges": [2, 1, 0], "further_charges_may_be_stable": true, "transition_levels": [{"charges": "+2/+1", "above_valence_band_eV": 0.16, "below_conduction_band_eV": 0.0, "kind": "shallow donor"}, {"charges": "+1/0", "above_valence_band_eV": 0.16, "below_conduction_band_eV": 0.0, "kind": "shallow donor"}]}, "structure": {"cell": {"a": 5.121}, "sites": [["Sr", "3c", 0, 0.5, 0.5], ["Sn", "1a", 0, 0, 0], ["O", "1b", 0.5, 0.5, 0.5]], "relaxed_in": "r²SCAN+rVV10", "starting_structure": "a calculated one from the Materials Project"}, "ground_state": {"method": "r²SCAN+rVV10", "program": "our DFT code", "energy_above_hull_meV_per_atom": 0, "magnetic_order": "none"}, "notes_on_the_results": {"notes": ["Charges from +4 to +2 were calculated, in a supercell of 50 atoms whose images lie 11.5 Å apart. There, at one mean-value k-point, away from Γ, VASP relaxed five defect structures with PBEsol, and then, with r²SCAN+rVV10, the best at each charge that the defect held. A relaxation stops, often at its first step in the second functional, once it is predicted to gain under 4 meV more in the first or 8 meV in the second, and that gain is counted. One that runs out of steps may have up to 50 meV left. The size correction (after Kumagai and Oba) uses a static permittivity of 47, from our DFT code's perturbation theory with r²SCAN. That functional gives this crystal next to no gap, so the permittivity is a rough one, from a coarse k-mesh that avoids the points of high symmetry.", "As the Fermi level rises through the gap, the defect's charge goes from +2 to +1, then 0. (+2/+1) is shallow: no supercell had that charge, and a hydrogen-like model with a calculated band mass of 0.13 free-electron masses binds it by under 0.01 eV. (+1/0) is shallow: no supercell had that charge, and a hydrogen-like model with a calculated band mass of 0.13 free-electron masses binds it by under 0.01 eV. No negative state was found to be stable in the gap.", "Counting from the valence-band top, the study from r²SCAN+rVV10's energies, in the same gap, has (+2/+1) shallow, under 0.01 eV from the conduction-band bottom by a hydrogen-like model; (+1/0) shallow, under 0.01 eV from the conduction-band bottom by a hydrogen-like model.", "At a charge of +2, its 12 nearest Sr (at first 3.62 Å away) move about 0.1 Å outwards.", "No run was made at a charge of +1 and 0, so a deeper state there isn't ruled out. No run was made at a negative charge, since the search stops where PBEsol shows no level of the defect's own for more electrons, so such a state isn't ruled out.", "With so narrow a gap in r²SCAN the bands are far from parabolic, so the band mass is rough, and so is a shallow level's depth.", "In r²SCAN+rVV10 the crystal's bands meet or nearly do, so its step to the valence-band top is rough.", "The remaining notes are on the crystal's structure and ground state.", "The ground state's bands, in r²SCAN+rVV10, touch or overlap only slightly, and that functional can close a real gap."]}, "run_times": {"this_property": ["Our DFT code, r²SCAN single point, 2 runs (5 atoms): 6 s (5×5×5 k-mesh) and 9 s (686 k-points) on 4 vCPUs (AMD EPYC).", "Our DFT code, r²SCAN single point with band energies, 4 runs (5 atoms): from 5 s (128 k-points, bands at 4 k-points) to 22 s (500 k-points, bands at 204 k-points) on 4 vCPUs (AMD EPYC), summing to 47 s.", "Our DFT code, HSE06 single point (5 atoms, 108 k-points): 8 s on 16 vCPUs (AMD EPYC).", "Our DFT code, HSE06 single point with band energies, 3 runs (5 atoms, 108 k-points, bands at 2 k-points): 16 to 23 s each on 16 vCPUs (AMD EPYC), summing to 59 s.", "Our DFT code, r²SCAN DFPT permittivity and Born charges with their ground state (5 atoms, 54 k-points): 31 s on 4 vCPUs (AMD EPYC).", "Our DFT code, r²SCAN DFPT Γ-point phonons with their ground state (5 atoms, 54 k-points): 1.8 min on 4 vCPUs (AMD EPYC).", "pydefect, finite-size charge corrections, 9 runs: 2 to 3 s each on 4 vCPUs, summing to 20 s.", "Its runs, timed or not, include those on the perfect crystal, and the semilocal search for the defect's structures."]}}